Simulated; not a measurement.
{"formula": "Ni3(BO3)2", "space_group": "Pnnm", "property": "the electronic and static permittivities, Born charges and optical vibrations at Γ", "method": {"name": "the dielectric response, starting from the crystal as relaxed in revPBE", "program": "our DFT code", "run_in": "revPBE", "as_run": ["Our DFT code calculated the response to a field and the vibrations at Γ by perturbation theory in revPBE, for the relaxed crystal, in its magnetic order and averaged over that order's domains."], "by_quantity": ["birefringence: revPBE, of the electrons alone, at long wavelengths; in size", "refractive index: revPBE, of the electrons alone, at long wavelengths"], "in_general": "Perturbation theory gives the electronic permittivity and, except in most magnets, the Born charges. Where it can't take the ground state's functional, another stands in. Harmonic vibrations give the ions' part. Against measurements, r²SCAN's electronic permittivity was typically 5% off (HSE06's 2%), at worst 31% high or 66% low, and the top frequency 3%. Across 120 crystals, r²SCAN's static permittivity was typically 4% off below 20, and 21% above. Our DFT code gives the electrons' response and force constants. A repeat uses VASP. Our own scripts take slopes where runs give only forces or Berry phases, impose symmetry and sum rules, find the modes, and apply Gonze and Lee's formulas.", "caveats": ["In our tests r²SCAN's ε∞ was 7% above measurement in GaAs, but 29% in Cu₂O, whose band edge has d states."]}, "notes": ["Our DFT code calculated the response to a field and the vibrations at Γ by perturbation theory in revPBE, for the relaxed crystal, in its magnetic order and averaged over that order's domains."], "caution": "Some of these results are doubtful; see the notes after them.", "structure": {"cell": {"a": 4.504, "b": 5.531, "c": 8.431}, "sites": [["Ni", "2a", 0, 0, 0], ["Ni", "4f", 0, 0.5, 0.1837], ["B", "4g", 0.4599, 0.2517, 0], ["O", "4g", 0.2448, 0.6772, 0], ["O", "8h", 0.1994, 0.7006, 0.3603]], "relaxed_in": "revPBE", "starting_structure": "a measured one from the Crystallography Open Database"}, "values": {"electronic_permittivity": 6.1, "static_permittivity": 10.5, "refractive_index": 2.47, "birefringence": 0.126, "lowest_optical_vibration_at_Γ_in_cm⁻¹": 117, "highest_vibration_at_Γ_without_the_longitudinal_shift_in_cm⁻¹": 1204, "highest_vibration_at_Γ_with_the_longitudinal_shift_in_cm⁻¹": 1287}, "notes_on_the_results": {"notes": ["Electronic permittivity ε∞, with the ions held: 6.51 along a, 5.91 along b and 5.88 along c, with a mean of 6.10. Well below the gap and above the vibrations, the mean gives a refractive index of 2.470, and the birefringence is 0.126. In revPBE, whose gaps are usually too narrow, the least direct gap is only 1.16 eV, so the index and the figures that follow from it may be too large. In our tests r²SCAN's ε∞ was 7% above measurement in GaAs, but 29% in Cu₂O, whose band edge has d states.", "Born charges in e, as means over directions: Ni1 +1.89 (principal values +1.14, +1.98 and +2.56), Ni2 +2.16 (principal values +1.88, +2.21 and +2.38), B +2.27 (principal values +1.00, +2.23 and +3.59), O1 −1.91 (principal values −2.84, −1.65 and −1.24), O2 −1.73 (principal values −2.15, −1.61 and −1.44).", "Static permittivity, with the ions free and the cell held: 11.4 along a, 10.9 along b and 9.26 along c, with a mean of 10.5. Of the 4.41 that the ions add to the mean, 0.78 comes from the vibration at 299 cm⁻¹ (kinetic energy 57% O and 34% Ni), 0.60 from that at 275 cm⁻¹ (47% O, 40% Ni and 12% B) and 0.52 from that at 301 cm⁻¹ (58% Ni and 36% O). The lowest vibration that adds 0.1 or more is at 194 cm⁻¹ (72% Ni and 21% O), and adds 0.11. The polar vibrations' mean frequency, weighted by what each adds and taken over inverse squares, is 314 cm⁻¹. That leaves out those under 186 cm⁻¹, which together add only 0.09.", "Optical vibrations at Γ, without the longitudinal shift, run from 117 to 1204 cm⁻¹, and number 63. The lowest one's kinetic energy is 56% Ni and 36% O, and the highest one's 74% B and 26% O. With the field that a long polar wave brings, the highest frequency in any direction is 1287 cm⁻¹."], "on_the_method": {"caveats": ["In revPBE, whose gaps are usually too narrow, the least direct gap is only 1.16 eV, so the index and the figures that follow from it may be too large."]}}, "run_times": {"this_calculation": ["Our DFT code, revPBE DFPT Γ-point phonons, permittivity and Born charges with their ground state (44 atoms, 60 k-points, 144-point k-mesh for the field's response in a reduced basis, spin-polarised): 2.1 h on 32 vCPUs (AMD EPYC)."]}}